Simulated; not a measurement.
{"step": "Si• + H₂ → Si–H + H", "site": "a dangling bond on Si, backed by two Si and one O", "place": "0.6 Å into the Si from interface 1, the upper (001) face of Si under SiO₂", "stack": "HfO₂/SiO₂ on Si(001)", "series": ["a molecule that passivates one dangling bond and frees an H atom (at H102, a dangling bond on Si, backed by two Si and one O) in a stack of HfO₂/SiO₂ on Si(001), by the molecule", "the step X• + H₂ → X–H + H (X is the site's own atom), at the dangling bonds in a stack of HfO₂/SiO₂ on Si(001)", "X• + H₂ → X–H + H (X is the site's own atom), at the dangling bond that H102 leaves in a stack of HfO₂/SiO₂ on Si(001), and in stacks of the same bonding, by the high-κ layer's share of Zr", "X• + H₂ → X–H + H (X is the site's own atom), at the dangling bond that H102 leaves in a stack of HfO₂/SiO₂ on Si(001), and in stacks of the same bonding, by the channel's share of Ge"], "model": "The clean cell has 289 atoms and is 10.9 × 10.9 Å in the plane. It repeats 16 Å of Si, 6 Å of amorphous SiO₂, 10 Å of amorphous HfO₂ and 6 Å of amorphous SiO₂, with no vacuum. The cell is a periodic stack of 16 Å of Si(001), at its own r²SCAN lattice in the plane, and 10 Å of amorphous HfO₂, of about 9.5 g/cm³, with 6 Å of amorphous SiO₂ between them on each side. The channel's two faces have 24 Si–O and 4 Si–H bonds, and 2 Si–Si between their own atoms. The film has just enough oxygen to close every shell. The learned potentials NEP89 and PET-MAD melted the film and cooled it over about 160 ps, with restraints that kept the faces' chosen bonds, the layers and a small dipole, and kept it from crystallising. It was chosen from several such quenches for a clean gap and a weak field in the channel, in r²SCAN. r²SCAN made and undid 24 defects in it, to let it settle, and relaxed its atoms and its period. A real interface has many local structures, and this is only one model.", "method": "Plane-wave PAW DFT in our DFT code, with waves that fade out about a cutoff of 510 eV and end at 561, the one k-point (¼, ¼, ¼) and 0.01 eV of Gaussian smearing. A model of springs sketched routes for this step, with its possible partners and the sides from which they meet. A learned potential followed those, and proposed 2 routes. The meta-GGA r²SCAN took a single point at each one's top, and relaxed the ends of each, with all atoms free in a fixed lattice. It ran a climbing-image nudged elastic band of five inner images on 2 of them, and the one with about the lowest top is given, with a preference for the named bonds and for low ends. The screened hybrid HSE06 then relaxed that route's ends and band again. The values in the double range-separated hybrid HISS and the long-range corrected hybrid LC-ωPBE are single points on HSE06's structures. The values in r²SCAN+rVV10 and the GGA RPBE are single points on r²SCAN's structures. The periodic images of each stage's fitted dipole are removed by this study's own model of layered dielectrics. Every functional's start, top and end were solved with a search for lower electronic states. This is one step at one site of one model, and another mechanism can be lower. The energies have no vibrations, tunnelling or temperature.", "known_errors": "Against 10 measured activation energies of H₂'s reaction with dangling bonds and of the H's loss, with zero-point terms, HSE06 was 0.35 eV off on average (16% of their size). That missed our marks, but beat predicting no change between like cases. The others' mean misses were: HISS 0.36 eV (17%), r²SCAN 0.39 eV (18%). At the Si and Ge of a channel, its barriers counted from H₂ in the gas were on average 0.33 eV too low (21%), and its energies to free an H atom 0.48 eV too high (18%). Some of the measured barriers count from H₂ dissolved in the oxide, which could move that first error by 0.1 eV (6%) either way. Those are all in Si, SiGe, SiC or SiO₂, and no other material's, passivant's or step's energy was checked. In 162 cases drawn at random, a wider search from another seed found a top over 0.1 eV lower in r²SCAN for 11, by up to 1.05 eV (65% of its barrier). In 124 cases, VASP's r²SCAN barrier on the same structures differed by 0.01 eV on average (0.9%). A site alone was relaxed once from the clean stack's structure, with no search for lower forms. ", "notes": ["In HSE06 and r²SCAN the H that is given off ends bonded to Si84, and not as a free atom."], "conventions": "The reaction energy is the end's less the start's. Each is this route's own local minimum, with the reactants or the products side by side, and their lowest form can lie well under it. Atoms keep their numbers in the clean stack, but for added ones and the site's own H, which follow those, and z runs across the layers. Each near atom is given in one periodic image, so a bond may cross the cell's edge. An IAO charge is an atom's charge in our DFT code's intrinsic atomic orbitals.", "bonds_in_HSE06": {"broken": ["Hf140–H290", "H290–H291"], "formed": ["Si84–H291", "Si91–H290"]}, "barrier_eV": {"HSE06": 1.23, "HISS": 1.37, "LC-ωPBE": 1.44, "r²SCAN": 1.18, "r²SCAN+rVV10": 1.17, "RPBE": 1.18}, "reverse_barrier_eV": {"HSE06": 0.73, "HISS": 0.86, "LC-ωPBE": 0.9, "r²SCAN": 0.7, "r²SCAN+rVV10": 0.69, "RPBE": 0.58}, "reaction_energy_eV": {"HSE06": 0.5, "HISS": 0.52, "LC-ωPBE": 0.55, "r²SCAN": 0.48, "r²SCAN+rVV10": 0.49, "RPBE": 0.6}, "eV over the neutral dangling bond alone and H₂ in the gas": {"start": {"HSE06": -0.2, "HISS": -0.24, "LC-ωPBE": -0.19, "r²SCAN": -0.26, "r²SCAN+rVV10": -0.35, "RPBE": 0.0}, "top": {"HSE06": 1.02, "HISS": 1.13, "LC-ωPBE": 1.25, "r²SCAN": 0.92, "r²SCAN+rVV10": 0.82, "RPBE": 1.18}, "end": {"HSE06": 0.29, "HISS": 0.27, "LC-ωPBE": 0.35, "r²SCAN": 0.22, "r²SCAN+rVV10": 0.13, "RPBE": 0.6}}, "eV over the neutral passivated site alone and a free H atom": {"start": {"HSE06": -1.21, "HISS": -1.17, "LC-ωPBE": -1.08, "r²SCAN": -1.38, "r²SCAN+rVV10": -1.44, "RPBE": -1.26}, "top": {"HSE06": 0.02, "HISS": 0.2, "LC-ωPBE": 0.36, "r²SCAN": -0.2, "r²SCAN+rVV10": -0.27, "RPBE": -0.08}, "end": {"HSE06": -0.72, "HISS": -0.65, "LC-ωPBE": -0.53, "r²SCAN": -0.9, "r²SCAN+rVV10": -0.95, "RPBE": -0.66}}, "reaction_energy_between_the_separated_parts_eV": {"HSE06": 1.01, "HISS": 0.93, "LC-ωPBE": 0.89, "r²SCAN": 1.12, "r²SCAN+rVV10": 1.09, "RPBE": 1.26}, "agreement_of_the_functionals": {"spread_of_the_barrier": "0.27 eV, or 22% of HSE06's barrier", "all_give_the_reaction_energy_one_sign": true}, "paths": {"HSE06": {"distance_along_it_angstrom": [0.0, 1.4, 3.72, 5.61, 7.44, 9.85, 10.87], "uncorrected_energy_eV": [0.0, 0.08, 0.23, 0.34, 0.36, 1.23, 0.5], "lengths_angstrom": {"Si84–H291": [5.4, 5.11, 4.96, 4.16, 3.61, 2.07, 1.55], "Si91–H290": [7.28, 6.6, 5.53, 4.45, 2.86, 1.63, 1.48], "Hf140–H290": [2.36, 2.71, 3.99, 5.0, 6.57, 7.82, 7.92], "H290–H291": [0.76, 0.75, 0.74, 0.74, 0.74, 1.24, 2.45]}}, "r²SCAN": {"distance_along_it_angstrom": [0.0, 1.94, 3.89, 6.3, 7.68, 10.04, 11.09], "uncorrected_energy_eV": [0.0, 0.18, 0.26, 0.36, 0.35, 1.18, 0.48], "lengths_angstrom": {"Si84–H291": [5.42, 5.02, 5.18, 4.33, 3.31, 1.98, 1.55], "Si91–H290": [7.27, 6.23, 5.48, 3.83, 3.1, 1.66, 1.48], "Hf140–H290": [2.35, 3.1, 4.02, 5.6, 6.29, 7.8, 7.91], "H290–H291": [0.76, 0.75, 0.74, 0.74, 0.74, 1.2, 2.45]}}}, "hydrogen's_vibrations_in_r²SCAN": {"moving_atoms_with_all_others_held": ["H290", "H291"], "harmonic_modes_per_cm": {"start": [158, 224, 334, 522, 886, 4215], "top": ["1489i", 490, 537, 743, 917, 1396], "end": [449, 574, 677, 799, 1762, 2201], "H₂ in the gas": [4437]}, "zero_point_energy_to_add_eV": {"barrier": {"H": -0.14, "D": -0.099}, "top_over_H₂_in_the_gas": {"H": -0.02, "D": -0.02}, "reverse_barrier": {"H": -0.147, "D": -0.104}, "reaction_energy": {"H": 0.008, "D": 0.005}}}, "rates": {"about": "Estimates as (kT/h) exp(−barrier/kT), with any zero-point term above, and with no entropy or tunnelling. They are for atoms that already lie as at that end, so the supply of a reactant isn't in them. A barrier under 0.15 eV has none, nor has a path with no top between its ends, or an end that is held or that lies over a dip. The isotope ratio is from the harmonic partition functions of the modes above. An error of 0.1 eV is a factor of 18 at 125 °C, and of 6 at 400 °C.", "forward at 125 °C": {"log10_per_second": {"HSE06": -0.9, "HISS": -2.7, "LC-ωPBE": -3.5, "r²SCAN": -0.2, "r²SCAN+rVV10": -0.1, "RPBE": -0.2}, "spread_in_decades": 3.4, "rate_over_that_with_D_for_every_moving_H": 5.2}, "forward at 400 °C": {"log10_per_second": {"HSE06": 5.0, "HISS": 3.9, "LC-ωPBE": 3.4, "r²SCAN": 5.4, "r²SCAN+rVV10": 5.4, "RPBE": 5.4}, "spread_in_decades": 2.0, "rate_over_that_with_D_for_every_moving_H": 3.0}, "reverse at 125 °C": {"log10_per_second": {"HSE06": 5.5, "HISS": 3.9, "LC-ωPBE": 3.4, "r²SCAN": 5.9, "r²SCAN+rVV10": 6.0, "RPBE": 7.4}, "spread_in_decades": 4.0, "rate_over_that_with_D_for_every_moving_H": 3.6}, "reverse at 400 °C": {"log10_per_second": {"HSE06": 8.8, "HISS": 7.8, "LC-ωPBE": 7.5, "r²SCAN": 9.0, "r²SCAN+rVV10": 9.1, "RPBE": 9.9}, "spread_in_decades": 2.4, "rate_over_that_with_D_for_every_moving_H": 2.2}}, "electrons_in_HSE06": {"gap of Si, eV": 1.13, "start": {"iao_charges": {"H290": 0.05, "H291": 0.04, "Si91": 0.52}, "hirshfeld_spins": {"Si91": 0.55}, "localised orbitals over the valence edge of Si": [{"eV": -0.01, "spin": "up", "filling": 1.0, "largest_shares": {"Si91": 0.4, "Si81": 0.08, "Si88": 0.08}}]}, "top": {"iao_charges": {"H290": -0.07, "H291": -0.05, "Si91": 0.65}, "hirshfeld_spins": {"H291": 0.24, "Si91": 0.17, "Si79": 0.09, "Si84": 0.07}, "localised orbitals over the valence edge of Si": [{"eV": -0.06, "spin": "up", "filling": 1.0, "largest_shares": {"H291": 0.11, "Si79": 0.06, "Si91": 0.06, "Si92": 0.05}}, {"eV": 1.11, "spin": "down", "filling": 0.0, "largest_shares": {"H291": 0.21, "Si91": 0.09, "Si79": 0.08, "H290": 0.07}}]}, "end": {"iao_charges": {"H290": -0.1, "H291": -0.06, "Si91": 0.67}, "hirshfeld_spins": {"Si79": 0.26, "H291": 0.13, "Si84": 0.1, "Si92": 0.1}, "localised orbitals over the valence edge of Si": [{"eV": 0.77, "spin": "down", "filling": 0.0, "largest_shares": {"Si79": 0.22, "H291": 0.13, "Si92": 0.09, "Si84": 0.07}}]}}, "ends_in_HSE06": {"start": [{"atom": "H290", "bonds_angstrom": {"H291": 0.758, "Hf140": 2.359}, "bond_angles_degrees": [83.3]}, {"atom": "H291", "bonds_angstrom": {"H290": 0.758}}, {"atom": "Si91", "bonds_angstrom": {"O97": 1.658, "Si81": 2.315, "Si88": 2.324}, "bond_angles_degrees": [107.4, 107.8, 112.8]}], "end": [{"atom": "H290", "bonds_angstrom": {"Si91": 1.476}}, {"atom": "H291", "bonds_angstrom": {"Si84": 1.546}}, {"atom": "Si91", "bonds_angstrom": {"H290": 1.476, "O97": 1.66, "Si81": 2.315, "Si88": 2.326}, "bond_angles_degrees": [107.4, 108.1, 108.3, 109.7, 110.6, 112.9]}]}, "near_atoms_in_HSE06_angstrom": {"start": {"H291": [2.61, 1.44, 4.04], "H290": [2.68, 2.16, 3.81], "Si84": [1.83, 0.59, -1.24], "Si91": [-2.41, -1.16, -0.21], "Si92": [0.86, 2.45, -0.07], "O103": [0.09, 2.34, 1.4], "Si76": [0.54, -0.81, -2.67], "Si81": [-0.89, -2.28, -1.55], "O106": [2.69, -0.9, 1.44], "O101": [0.65, -3.02, 1.12], "Si95": [3.43, -0.56, 0.03], "Si88": [-3.58, 0.49, -1.35], "O272": [-1.35, -2.33, 2.77], "Si119": [0.17, -2.94, 2.66], "O97": [-3.52, -2.27, 0.34], "O205": [-2.07, 1.94, 2.93], "O129": [-3.22, -0.39, 2.66], "Si160": [2.89, -1.69, 2.83], "Si175": [-3.5, 1.19, 2.89], "Si217": [-2.8, -1.82, 3.33], "O169": [3.53, -0.79, 4.01], "H104": [2.95, 4.5, 1.34], "Si94": [-4.62, -3.4, -0.12], "Si80": [-4.98, -0.88, -2.7], "O143": [0.84, -0.55, 6.4], "Si282": [3.95, -1.15, 5.54], "O173": [1.74, 1.92, 6.68], "O201": [4.25, 3.8, 4.7], "O139": [3.93, 0.33, 6.22], "Hf140": [3.56, 2.48, 5.98]}, "top, those over 0.1 Å from the start": {"H291": [0.0, 0.0, 0.0], "H290": [-1.08, -0.41, 0.45], "Si84": [1.66, 0.51, -1.12], "Si91": [-2.32, -1.16, -0.29], "Si81": [-0.9, -2.35, -1.65], "O97": [-3.42, -2.23, 0.37]}, "end, those over 0.1 Å from the start": {"H291": [0.62, -0.12, -0.01], "H290": [-1.62, -0.54, 0.86], "Si84": [1.63, 0.45, -1.04], "O106": [2.78, -0.98, 1.46]}}, "other_routes_in_r²SCAN": ["Its top lies 0.00 eV over the given one's."], "run_times": ["r²SCAN relaxation in our DFT code (289 atoms): 156 s on 16 vCPUs (AMD EPYC).", "r²SCAN single point with a search for lower states in our DFT code, 5 runs (288 to 290 atoms): 170 to 184 s each on 32 vCPUs (AMD EPYC).", "sketches of the reaction's routes from a model of springs: 3 s on 2 vCPUs (AMD EPYC).", "searches for saddles and their ends with a learned potential, and not DFT (290 atoms): 32 s on one shared H100.", "r²SCAN single point in our DFT code, 2 runs (290 atoms): 132 to 219 s each on 16 vCPUs (AMD EPYC).", "r²SCAN relaxation of a reaction's end in our DFT code, 5 runs (288 to 290 atoms): 282 to 359 s each on 16 vCPUs (AMD EPYC).", "r²SCAN elastic band in our DFT code, 2 runs (290 atoms): 1,834 to 4,773 s each on 32 vCPUs (AMD EPYC, Intel Xeon).", "HSE06 relaxation in our DFT code (289 atoms): 481 s on 32 vCPUs (AMD EPYC).", "HSE06 single point with a search for lower states in our DFT code, 2 runs (289 to 290 atoms): 70 to 74 s each on one H100.", "HSE06 relaxation of a reaction's end in our DFT code, 2 runs (290 atoms): 42 to 54 s each on one H200.", "HSE06 elastic band in our DFT code (290 atoms): 514 s on one H200.", "HSE06 single point with a search for lower states in our DFT code, 3 runs (288 to 290 atoms): 57 to 69 s each on one H200.", "HSE06 relaxation of a reaction's end in our DFT code (288 atoms): 854 s on 32 vCPUs (AMD EPYC).", "HISS single point with a search for lower states in our DFT code (290 atoms): 96 s on one H100.", "HISS single point with a search for lower states in our DFT code, 4 runs (288 to 290 atoms): 88 to 109 s each on one H200.", "RPBE single point with a search for lower states in our DFT code, 5 runs (288 to 290 atoms): 114 to 176 s each on 32 vCPUs (AMD EPYC).", "r²SCAN+rVV10 single point with a search for lower states in our DFT code, 5 runs (288 to 290 atoms): 104 to 196 s each on 32 vCPUs (AMD EPYC).", "LC-ωPBE single point with a search for lower states in our DFT code, 5 runs (288 to 290 atoms): 132 to 154 s each on one H200.", "r²SCAN displacements of hydrogen in our DFT code, 3 runs (290 atoms): 1,053 to 1,631 s each on 16 vCPUs (AMD EPYC)."]}